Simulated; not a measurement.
{"formula": "Ga2Al3", "space_group": "R-3m", "property": "Bader charges", "method": {"name": "r²SCAN, with Bader's analysis of the density", "program": "our DFT code", "known_error": "In our tests on over 100 crystals, our DFT code's and VASP's mean charges of an element differed by 0.01 e in the median, and by about 0.3 e at most, in perchlorates, where our DFT code's match a calculation with all the electrons."}, "notes": ["Sites are numbered by element in the order of the structure's list, and are given only where an element's atoms differ by 0.05 e or more.", "A Bader charge is not an oxidation state: in a salt it's usually smaller, and in an alloy it also counts how the atoms share the space.", "Our own script averages the atoms' charges, and gives any maximum of the density on a bond between two like atoms of a non-metal or metalloid to those atoms.", "Electrons between the atoms, as in an electride, count as an atom's unless the density has a maximum there."], "structure": {"cell": {"a": 2.865, "c": 34.611}, "sites": [["Ga", "6c", 0, 0, 0.4002], ["Al", "3a", 0, 0, 0], ["Al", "6c", 0, 0, 0.1996]], "relaxed_in": "r²SCAN", "starting_structure": "a calculated one from the Alexandria database"}, "values": {"mean_charges_e": {"Ga": -0.43, "Al": 0.29}, "charges_of_unlike_sites_e": {"Al1": 0.41, "Al2": 0.23}, "mean_basin_volumes_Å3": {"Ga": 18.4, "Al": 15.1}}, "ground_state": {"method": "r²SCAN", "program": "our DFT code", "energy_above_hull_meV_per_atom": 73, "magnetic_order": "none"}, "run_times": {"this_property": ["Our DFT code, r²SCAN single point with Bader charges (5 atoms, 1,323 k-points): 10 s on 4 vCPUs (AMD EPYC)."]}}